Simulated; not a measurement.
{"material": "amorphous SiO₂/largely crystalline HfO₂ with an oxide layer of Nb", "family": "dipole layers between amorphous silica and largely crystalline hafnia", "design": {"dopant": "Nb", "codopant": null, "share": 50}, "added_cations_1e14_per_cm2": {"Nb": 7.26}, "method": "Learned potentials made this structure. NEP89 quenched the two films, and PET-MAD relaxed them, and then, with every mass set to 25 u, melted the middle of the stack at 5000 K, held it at 3200 K for 4.5 ps, cooled it to 1400 K in 9 ps and then to 100 K, and relaxed it. r²SCAN at 500 eV (PAW, Γ point, dipole correction) then relaxed it for up to 12 steps, towards 0.12 eV/Å. Atoms tagged 0 stayed where the potentials put them, and those tagged 2 moved as one body. The undoped stacks' and crystalline oxides' values were calculated beforehand in the DFT code, with the same PAW files. A threshold shift is the vacuum step of a blank, which is the same stack with a layer of HfO₂, less this stack's.", "check_against_measurements": "This method missed its check: for six elements, differences between mean shifts were 0.32 V off, where 0.25 was allowed and predicting no change gives 0.44. That supports a large change's direction, and not its size. The other quantities are unchecked. No measured shift was compared for Nb.", "limits": "There is no silicon channel, gate metal or fixed charge, and the layer was put at the interface by hand. The potentials have no explicit long-range electrostatics. PET-MAD's energies favour large dipoles more than r²SCAN's do, so it probably exaggerates differences between layers. The slab's free faces can set its gap. The melt's height is fixed by an assumed volume for each oxide, which the added thickness mostly repeats.", "note": "This is one small glass. Its step scatters from glass to glass by 0.6 to 1.2 V, depending on the layer, so only the mean of many is a prediction. A state's shares are as the DFT code divides it among the atoms, and another division would give other shares.", "zero_of_the_shifts": "The blank only adds HfO₂ to HfO₂, which should shift nothing, yet its vacuum step lies 0.26 ± 0.05 V from that of the stack with no layer, for an unknown cause. So the zero of these shifts is unsure by about that much, and those from the blank were mostly more negative than the measured ones. This layer's mean shift is negative from the blank and positive from the stack with no layer, so the calculation doesn't show which way it moves a threshold.", "threshold_shift_of_all_cells_V": {"mean": -0.194, "standard_error": 0.054, "cells": 128, "mean_from_the_stack_with_no_layer": 0.071}, "r2SCAN": {"vacuum_step_hafnia_less_silica_eV": -1.351, "slab_gap_eV": 3.564, "highest_filled_state_shares": {"Si": 0.0, "O": 0.95, "Hf": 0.04, "Nb": 0.0}, "lowest_empty_state_shares": {"Si": 0.01, "O": 0.33, "Hf": 0.02, "Nb": 0.64}, "threshold_shift_V": -0.265, "largest_force_left_eV_per_angstrom": 0.092, "dopants": {"Nb": {"effective_coordination_number": 4.72, "oxygen_bond_angstrom": 1.922, "share_of_its_oxygens_on_Si": 0.19, "share_of_its_oxygens_on_Hf": 0.55}}, "Si_O_Si_bridges": 45, "oxygens_on_one_Si": 6, "O_O_bonds": 0}, "structure_from_the_learned_potentials": {"cell_angstrom": [10.5, 10.5, 30.0], "elements": "Si O Si O O O O O O Si O O O O Si Si O Si O Si O O O O Si O Si Si O O Si O O Si Si Si O O O Si O Si O O O Si Si Si Si O O O O O O O O O O O Si Si O O Si O O Si O O O O Hf O O O O O O O O O O O Hf Hf Hf O Hf O O O O O Hf Hf O O Hf O Hf O O O Hf O O O O Hf Hf O O Hf O O O O Hf Hf O O Hf Hf O O Hf O O Hf O O O Hf Hf O O O Hf O Hf O Hf O O O O O Nb O O O Nb O O Nb O Nb O Nb Nb O O O O O Nb O Nb O O O", "tags": "1110101011001010111000011000011000001001101011011110011011100010000111001111212221121112122211122121222212112221222121112112111221111221122122221111111111111111111111111111", "positions_angstrom": [[6.032, 9.909, 10.803], [0.018, 1.296, 10.74], [2.862, 8.216, 11.99], [9.895, 1.526, 6.351], [6.277, 2.955, 12.763], [2.95, 8.216, 5.629], [3.923, 7.161, 12.624], [3.954, 6.67, 9.054], [8.734, 2.276, 12.379], [9.856, 1.109, 12.243], [7.539, 0.433, 5.582], [5.524, 9.154, 5.554], [1.403, 7.472, 11.975], [8.316, 4.594, 7.994], [8.088, 9.125, 12.636], [4.426, 3.384, 8.877], [3.892, 1.915, 12.686], [7.234, 4.528, 9.207], [2.369, 2.007, 10.571], [0.412, 2.685, 6.894], [1.203, 8.597, 7.54], [1.874, 0.763, 8.518], [1.94, 2.366, 6.478], [7.433, 5.929, 10.066], [8.315, 6.128, 11.437], [10.326, 4.081, 6.329], [7.068, 9.426, 6.024], [8.041, 10.284, 8.624], [0.317, 2.795, 8.523], [5.607, 8.532, 10.078], [3.878, 1.753, 11.089], [9.375, 7.399, 7.574], [2.1, 6.208, 7.123], [9.219, 7.242, 5.957], [4.06, 9.236, 6.283], [2.875, 1.327, 7.328], [0.839, 7.57, 16.767], [3.12, 4.274, 8.548], [8.546, 5.795, 5.632], [7.62, 3.369, 11.97], [6.578, 9.664, 12.304], [1.636, 7.568, 6.35], [8.156, 7.599, 12.109], [5.764, 4.244, 8.523], [7.514, 3.377, 10.339], [4.812, 3.036, 13.412], [8.265, 1.59, 6.459], [4.219, 8.23, 9.312], [0.604, 6.867, 10.703], [4.648, 3.014, 10.424], [7.426, 10.351, 10.086], [0.289, 7.352, 5.424], [3.415, 0.221, 6.284], [9.898, 5.923, 11.17], [3.092, 8.664, 10.421], [9.588, 9.929, 8.288], [7.923, 4.907, 12.436], [4.783, 0.442, 10.714], [9.252, 10.099, 12.107], [7.849, 1.303, 8.038], [10.303, 8.498, 8.338], [2.657, 5.803, 8.598], [1.52, 5.979, 9.72], [7.112, 9.356, 7.656], [8.732, 4.411, 6.451], [4.313, 8.902, 7.835], [8.168, 8.371, 5.423], [1.081, 1.737, 9.592], [2.928, 9.548, 12.935], [10.48, 8.114, 9.879], [4.19, 2.051, 7.974], [7.878, 3.098, 5.958], [3.959, 4.945, 19.014], [4.813, 2.649, 14.973], [9.466, 8.786, 18.964], [2.782, 5.725, 15.758], [0.701, 4.305, 24.576], [4.087, 6.061, 20.858], [4.203, 4.305, 24.576], [0.702, 9.554, 24.577], [9.454, 1.896, 22.567], [4.558, 4.094, 17.288], [0.543, 0.189, 16.829], [7.702, 9.553, 24.576], [7.705, 9.778, 19.305], [5.967, 7.25, 20.428], [3.951, 10.104, 18.742], [4.204, 9.554, 24.576], [2.475, 7.5, 20.423], [5.953, 9.871, 22.757], [5.951, 1.898, 22.567], [9.454, 9.87, 22.756], [7.753, 0.738, 20.903], [2.315, 0.766, 19.048], [0.673, 4.716, 19.387], [2.452, 8.403, 24.147], [4.199, 7.114, 24.514], [0.728, 6.011, 20.956], [9.454, 3.154, 24.149], [9.504, 5.961, 19.061], [4.203, 5.739, 23.046], [7.705, 4.304, 24.577], [7.705, 7.112, 24.517], [4.204, 1.864, 24.524], [9.478, 7.421, 20.499], [2.452, 4.623, 22.758], [7.673, 8.493, 20.873], [2.163, 6.137, 18.853], [9.454, 4.618, 22.754], [5.953, 3.153, 24.15], [9.454, 8.403, 24.148], [6.009, 5.5, 19.213], [0.703, 7.112, 24.521], [4.204, 0.492, 23.051], [2.447, 7.149, 22.563], [0.746, 8.568, 20.695], [0.704, 1.863, 24.523], [4.161, 0.839, 20.904], [6.171, 6.634, 17.155], [0.595, 10.011, 19.127], [2.455, 1.901, 22.569], [5.292, 10.309, 14.646], [9.43, 2.147, 20.491], [2.453, 3.155, 24.151], [0.515, 0.708, 20.832], [4.27, 1.296, 17.465], [2.562, 2.194, 20.443], [5.954, 4.621, 22.759], [5.954, 7.147, 22.565], [5.982, 1.934, 20.382], [2.255, 8.742, 18.715], [0.711, 3.259, 20.79], [4.299, 6.724, 17.836], [7.704, 0.489, 23.049], [0.702, 5.74, 23.047], [5.907, 0.263, 19.145], [7.786, 5.975, 20.852], [7.703, 1.862, 24.519], [0.704, 0.491, 23.05], [6.437, 8.355, 16.136], [7.705, 5.738, 23.047], [9.456, 7.146, 22.565], [5.953, 8.404, 24.147], [2.454, 9.875, 22.76], [7.221, 1.448, 15.643], [8.217, 9.283, 14.255], [5.478, 6.176, 15.196], [9.633, 2.456, 16.195], [2.548, 7.478, 16.883], [2.344, 3.603, 18.893], [4.081, 4.477, 13.317], [4.432, 3.265, 20.221], [6.988, 9.953, 15.488], [7.854, 10.266, 17.221], [9.275, 0.892, 18.842], [8.194, 1.766, 17.202], [7.038, 2.728, 18.3], [3.523, 9.81, 14.775], [3.638, 9.316, 16.79], [3.911, 6.106, 14.312], [3.708, 2.682, 16.481], [9.531, 3.513, 18.865], [1.805, 2.902, 16.203], [0.196, 1.191, 13.662], [2.597, 0.835, 15.123], [6.645, 8.023, 18.651], [7.917, 4.738, 19.152], [7.632, 5.259, 17.36], [0.684, 1.473, 15.58], [3.023, 7.931, 14.941], [7.634, 3.311, 20.614], [4.309, 8.558, 20.216]]}, "structure_after_r2SCAN": {"cell_angstrom": [10.5, 10.5, 30.0], "elements": "Si O Si O O O O O O Si O O O O Si Si O Si O Si O O O O Si O Si Si O O Si O O Si Si Si O O O Si O Si O O O Si Si Si Si O O O O O O O O O O O Si Si O O Si O O Si O O O O Hf O O O O O O O O O O O Hf Hf Hf O Hf O O O O O Hf Hf O O Hf O Hf O O O Hf O O O O Hf Hf O O Hf O O O O Hf Hf O O Hf Hf O O Hf O O Hf O O O Hf Hf O O O Hf O Hf O Hf O O O O O Nb O O O Nb O O Nb O Nb O Nb Nb O O O O O Nb O Nb O O O", "tags": "1110101011001010111000011000011000001001101011011110011011100010000111001111212221121112122211122121222212112221222121112112111221111221122122221111111111111111111111111111", "positions_angstrom": [[6.016, 9.897, 10.795], [-0.025, 1.241, 10.685], [2.779, 8.225, 11.904], [9.895, 1.526, 6.351], [6.186, 2.963, 12.743], [2.95, 8.216, 5.629], [3.855, 7.171, 12.504], [3.954, 6.67, 9.054], [8.592, 2.13, 12.3], [9.768, 1.023, 12.152], [7.539, 0.433, 5.582], [5.524, 9.154, 5.554], [1.346, 7.44, 11.943], [8.316, 4.594, 7.994], [8.07, 9.045, 12.613], [4.426, 3.384, 8.877], [3.836, 1.848, 12.648], [7.228, 4.509, 9.198], [2.328, 2.006, 10.561], [0.412, 2.685, 6.894], [1.203, 8.597, 7.54], [1.874, 0.763, 8.518], [1.94, 2.366, 6.478], [7.403, 5.891, 10.074], [8.292, 6.053, 11.438], [10.326, 4.081, 6.329], [7.068, 9.426, 6.024], [8.041, 10.284, 8.624], [0.317, 2.795, 8.523], [5.57, 8.517, 10.096], [3.839, 1.72, 11.054], [9.375, 7.399, 7.574], [2.1, 6.208, 7.123], [9.219, 7.242, 5.957], [4.06, 9.236, 6.283], [2.875, 1.327, 7.328], [0.534, 7.496, 16.56], [3.12, 4.274, 8.548], [8.546, 5.795, 5.632], [7.545, 3.302, 11.941], [6.57, 9.632, 12.295], [1.636, 7.568, 6.35], [8.108, 7.516, 12.108], [5.764, 4.244, 8.523], [7.47, 3.338, 10.311], [4.703, 3.012, 13.358], [8.265, 1.59, 6.459], [4.199, 8.23, 9.301], [0.56, 6.827, 10.674], [4.619, 2.99, 10.418], [7.404, 10.341, 10.077], [0.289, 7.352, 5.424], [3.415, 0.221, 6.284], [9.87, 5.865, 11.135], [3.017, 8.677, 10.342], [9.588, 9.929, 8.288], [7.936, 4.813, 12.423], [4.761, 0.418, 10.685], [9.237, 9.986, 12.034], [7.849, 1.303, 8.038], [10.303, 8.498, 8.338], [2.657, 5.803, 8.598], [1.504, 5.961, 9.704], [7.112, 9.356, 7.656], [8.732, 4.411, 6.451], [4.313, 8.902, 7.835], [8.168, 8.371, 5.423], [1.058, 1.725, 9.577], [2.798, 9.563, 12.825], [10.449, 8.088, 9.87], [4.19, 2.051, 7.974], [7.878, 3.098, 5.958], [3.6, 4.848, 18.868], [4.658, 2.631, 14.917], [9.108, 8.683, 18.802], [2.506, 5.658, 15.564], [0.332, 4.211, 24.396], [3.714, 5.961, 20.688], [3.834, 4.212, 24.396], [0.333, 9.461, 24.397], [9.085, 1.802, 22.387], [4.249, 4.032, 17.16], [0.27, 0.1, 16.705], [7.334, 9.46, 24.396], [7.352, 9.676, 19.153], [5.596, 7.163, 20.261], [3.608, 10.015, 18.619], [3.835, 9.46, 24.397], [2.105, 7.393, 20.238], [5.584, 9.778, 22.577], [5.582, 1.804, 22.387], [9.085, 9.777, 22.576], [7.404, 0.646, 20.728], [1.952, 0.658, 18.902], [0.313, 4.61, 19.202], [2.083, 8.31, 23.968], [3.83, 7.02, 24.334], [0.369, 5.911, 20.769], [9.085, 3.06, 23.969], [9.142, 5.851, 18.889], [3.834, 5.645, 22.866], [7.336, 4.211, 24.397], [7.336, 7.019, 24.337], [3.835, 1.77, 24.344], [9.119, 7.316, 20.32], [2.083, 4.529, 22.578], [7.311, 8.388, 20.712], [1.801, 6.03, 18.668], [9.085, 4.524, 22.574], [5.584, 3.06, 23.97], [9.085, 8.309, 23.968], [5.655, 5.406, 19.071], [0.334, 7.018, 24.341], [3.835, 0.398, 22.871], [2.078, 7.056, 22.383], [0.392, 8.47, 20.508], [0.335, 1.77, 24.343], [3.796, 0.737, 20.715], [5.837, 6.536, 17.01], [0.246, 9.908, 18.945], [2.086, 1.808, 22.389], [5.094, 10.215, 14.549], [9.08, 2.047, 20.319], [2.084, 3.062, 23.972], [0.155, 0.614, 20.661], [3.933, 1.246, 17.402], [2.203, 2.095, 20.272], [5.585, 4.528, 22.579], [5.585, 7.053, 22.385], [5.63, 1.838, 20.202], [1.92, 8.64, 18.533], [0.343, 3.17, 20.612], [3.962, 6.636, 17.697], [7.335, 0.395, 22.87], [0.333, 5.647, 22.867], [5.558, 0.141, 19.006], [7.433, 5.874, 20.677], [7.334, 1.769, 24.339], [0.335, 0.397, 22.87], [6.251, 8.217, 15.946], [7.336, 5.644, 22.868], [9.087, 7.053, 22.385], [5.584, 8.31, 23.967], [2.085, 9.781, 22.58], [7.028, 1.341, 15.45], [8.196, 9.197, 14.228], [5.204, 6.092, 15.069], [9.389, 2.368, 16.064], [2.236, 7.388, 16.703], [1.999, 3.499, 18.742], [3.922, 4.423, 13.188], [4.082, 3.164, 20.063], [6.808, 9.828, 15.331], [7.517, 10.2, 17.089], [8.95, 0.79, 18.675], [7.915, 1.7, 17.052], [6.692, 2.602, 18.138], [3.319, 9.762, 14.687], [3.377, 9.224, 16.653], [3.666, 6.065, 14.146], [3.44, 2.606, 16.343], [9.162, 3.397, 18.68], [1.542, 2.866, 16.076], [0.092, 1.149, 13.562], [2.401, 0.798, 15.06], [6.276, 7.942, 18.492], [7.553, 4.637, 18.996], [7.265, 5.13, 17.202], [0.454, 1.414, 15.478], [2.753, 7.882, 14.77], [7.27, 3.216, 20.445], [3.942, 8.456, 20.078]]}, "run_times": ["melt and quench of 2 cells with the learned potential PET-MAD, 64 runs (172 atoms): 2,460 to 5,323 s each on 4 vCPUs (AMD EPYC, Intel Xeon).", "r²SCAN relaxation, 128 runs (172 atoms): 103 to 619 s each on 16 vCPUs (AMD EPYC, Intel Xeon).", "HSE06 single point, 4 runs (172 atoms): 422 to 573 s each on 16 vCPUs (AMD EPYC)."]}